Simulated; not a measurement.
{"formula": "Ba2SrCaSb2O", "space_group": "Immm", "property": "band gap", "method": {"name": "HSE06, without phonons or spin–orbit coupling, but for the values that name the coupling", "program": "dft"}, "notes": ["The change that spin–orbit coupling makes to the gap is from HSE06 made self-consistent with it.", "In our tests on 16 gaps under 4 eV, HSE06 with the coupling was 0.2 eV narrower than measured on average, and it can be 1 eV narrower in an ionic crystal.", "Coordinates of k are in the reciprocal axes of the conventional cell."], "structure": {"cell": {"a": 4.924, "b": 5.021, "c": 17.775}, "sites": [["Ba", "4i", 0, 0, 0.3338], ["Sr", "2b", 0, 0.5, 0.5], ["Ca", "2d", 0.5, 0, 0.5], ["Sb", "4i", 0, 0, 0.1302], ["O", "2c", 0.5, 0.5, 0]], "relaxed_in": "r²SCAN+rVV10", "starting_structure": "a calculated one from the Open Quantum Materials Database"}, "values": {"band_gap_eV": 0.9, "gap_type": "direct", "valence_top_at": "zone-boundary point k = (0, 0, 1)", "conduction_bottom_at": "zone-boundary point k = (0, 0, 1)", "least_direct_gap_eV": 0.9, "band_gap_with_spin_orbit_eV": 0.75, "least_direct_gap_with_spin_orbit_eV": 0.75}, "ground_state": {"method": "r²SCAN+rVV10", "program": "dft", "energy_above_hull_meV_per_atom": 9, "band_gap_eV": 0.64, "band_gap_with_spin_orbit_eV": 0.52, "magnetic_order": "none"}, "notes_on_the_results": {"on_the_method": {"known_error": "In our tests on 27 semiconductors to which it gave under 1 eV, HSE06 missed the measured gap by 0.2 eV on average."}}, "run_times": {"this_property": ["HSE06 single point (7 atoms, 64 k-points): 10 s on 16 vCPUs (AMD EPYC).", "HSE06 single point with band energies (7 atoms, 25 k-points, bands at 1 k-point): 9 s on 16 vCPUs (AMD EPYC).", "HSE06+SOC single point with band energies (7 atoms, 25 k-points, bands at 1 k-point): 61 s on 16 vCPUs (AMD EPYC).", "Together these used 21 vCPU-minutes."]}}